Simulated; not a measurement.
{"formula": "Cu3RhF9", "space_group": "Cc", "property": "Bader charges", "method": {"name": "r²SCAN+U (U = 3 eV on Cu), with Bader's analysis of the density", "program": "our DFT code", "known_error": "In our tests on over 100 crystals, our DFT code's and VASP's mean charges of an element differed by 0.01 e in the median, and by about 0.3 e at most, in perchlorates, where our DFT code's match a calculation with all the electrons."}, "notes": ["Sites are numbered by element in the order of the structure's list, and are given only where an element's atoms differ by 0.05 e or more.", "A Bader charge is not an oxidation state: in a salt it's usually smaller, and in an alloy it also counts how the atoms share the space.", "Our own script averages the atoms' charges, and gives any maximum of the density on a bond between two like atoms of a non-metal or metalloid to those atoms.", "The remaining notes are on the crystal's structure and ground state.", "In our tests on five chlorides and bromides, the gap in r²SCAN with a U was up to 1.5 eV too narrow. We have tested no fluoride, whose gap may be several eV too narrow.", "r²SCAN+U can choose the wrong magnetic order, or give one to a crystal that really has none.", "Where Cu is beyond divalent, the gap and the moments can be false: r²SCAN with a U gave both to LaCuO₃, whose films are paramagnetic metals (Wang et al., arXiv:2504.07369, 2025)."], "caution": "The crystal's structure or ground state is in some doubt; see the notes after the results.", "structure": {"cell": {"a": 16.383, "b": 4.708, "c": 10.666, "beta": 127.22}, "sites": [["Cu", "4a", 0, 0.015, 0], ["Cu", "4a", 0.125, 0.2973, 0.3939], ["Cu", "4a", 0.3685, 0.2053, 0.1103], ["Rh", "4a", 0.2488, 0.2775, 0.2564], ["F", "4a", 0.0677, 0.0232, 0.9133], ["F", "4a", 0.1268, 0.0819, 0.216], ["F", "4a", 0.1526, 0.4504, 0.589], ["F", "4a", 0.2291, 0.5016, 0.3991], ["F", "4a", 0.2659, 0.0434, 0.1176], ["F", "4a", 0.3428, -0.0069, 0.9217], ["F", "4a", 0.3684, 0.477, 0.2935], ["F", "4a", 0.4375, 0.5057, 0.5942], ["F", "4a", 0.4863, -0.0117, 0.2684]], "relaxed_in": "r²SCAN+U (U = 3 eV on Cu)", "starting_structure": "a calculated one from the Alexandria database"}, "values": {"mean_charges_e": {"Cu": 1.45, "Rh": 1.69, "F": -0.67}, "charges_of_unlike_sites_e": {"F1": -0.68, "F2": -0.66, "F3": -0.67, "F4": -0.66, "F5": -0.64, "F6": -0.66, "F7": -0.64, "F8": -0.69, "F9": -0.75}, "mean_basin_volumes_Å3": {"Cu": 10.5, "Rh": 12.0, "F": 13.3}}, "ground_state": {"method": "r²SCAN+U", "program": "our DFT code", "energy_above_hull_meV_per_atom": 122, "magnetic_order": "ferrimagnetic", "kind_of_order_is_decided_in_this_method": false}, "notes_on_the_results": {"notes": ["The remaining notes are on the crystal's structure and ground state.", "The magnetic order is undecided, since the lowest states are too close to rank with confidence.", "The gap depends on the order: in r²SCAN+U and on the same k-points, another state, with opposed spins and no net moment, has a gap that is 0.08 eV wider."]}, "run_times": {"this_property": ["Our DFT code, r²SCAN+U single point with Bader charges (26 atoms, 144 k-points, spin-polarised): 2.1 min on 16 vCPUs (AMD EPYC)."]}}